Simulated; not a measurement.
{"formula": "BaAuGe", "space_group": "P6_3/mmc", "property": "electric field gradients and quadrupole couplings", "method": {"name": "r²SCAN", "program": "dft", "known_error": "These runs use the DFT code's usual PAW data, as the ground state did."}, "notes": ["The gradients are for atoms at rest. Vzz is the tensor's principal value of largest size. A coupling is the size of eQVzz/h, for the isotope's tabulated quadrupole moment Q (Stone, IAEA, INDC(NDS)-0833, 2021).", "Spin–orbit coupling is left out, which can move the gradients at and beside Au. In our tests it moved some heavy elements' by next to nothing, and Bi's in Bi₂Se₃ by over half.", "The gradients are those of the magnetic state, whose order, uneven filling of the orbitals or slight distortion can give a site a gradient or an asymmetry that the structure's symmetry forbids. Where it makes a site's atoms differ, the largest is given. An NQR line leaves out the hyperfine field of that order, which would split it."], "caution": "Some of these results are doubtful; see the notes after them.", "structure": {"cell": {"a": 4.463, "c": 9.82}, "sites": [["Ba", "2a", 0, 0, 0], ["Au", "2c", "1/3", "2/3", 0.25], ["Ge", "2d", "1/3", "2/3", 0.75]], "relaxed_in": "r²SCAN", "starting_structure": "a calculated one from the Alexandria database"}, "values": {"sites": {"Ba": {"Vzz_1e21_V_per_m2": -9.16, "asymmetry": 0.0, "isotope": "137Ba", "quadrupole_coupling_size_MHz": 52.3, "highest_NQR_line_MHz": 26.1}, "Au": {"Vzz_1e21_V_per_m2": 30.7, "asymmetry": 0.0, "Vzz_axis": "along c", "isotope": "197Au", "quadrupole_coupling_size_MHz": 407, "highest_NQR_line_MHz": 203}, "Ge": {"Vzz_1e21_V_per_m2": -6.59, "asymmetry": 0.0, "isotope": "73Ge", "quadrupole_coupling_size_MHz": 31.3, "highest_NQR_line_MHz": 5.21}}}, "ground_state": {"method": "r²SCAN", "program": "dft", "energy_above_hull_meV_per_atom": 35, "magnetic_order": "ferromagnetic", "kind_of_order_is_decided_in_this_method": false}, "notes_on_the_results": {"notes": ["By Löwdin's projections in the DFT code, Au's d orbitals hold 9.60 electrons, and dxy + dx²−y² − (dxz + dyz)/2 − dz² is −0.08, with z along the axis of Vzz. These counts move charge from anions to cations, so they compare only between sites with like neighbours, and to about 0.03 electron. A positive imbalance makes Vzz more positive, but uneven p orbitals, which aren't counted, often outweigh it.", "The gradient at Au is less sure than the known error says. Those of linear gold(I) were 11 to 38% too small, and those of square-planar gold(III) up to 1.9 mm/s off, most of all where the measured one is near zero.", "At Ba and Ge, a coarser mesh of k-points may change the gradient by up to a quarter, or by 0.04 × 10²¹ V/m² where it is small.", "The remaining notes are on the crystal's structure and ground state.", "The magnetic order is undecided, since the lowest states are too close to rank with confidence. DFT often gives a metal weak moments that the real one lacks, so this one's may not be real."]}, "run_times": {"this_property": ["r²SCAN single point with electric field gradients, 3 runs (6 atoms, 2,916 k-points, spin-polarised): 76 s to 6.9 min each on 4 vCPUs (Intel Xeon), summing to 12 min.", "r²SCAN search for the lowest filling of the orbitals with electric field gradients (6 atoms, 2,916 k-points, spin-polarised): 3.3 min on 4 vCPUs (Intel Xeon).", "r²SCAN single point with electric field gradients on a coarser k-mesh as a check, 3 runs (6 atoms, 1,372 k-points, spin-polarised): 64 s to 1.8 min each on 4 vCPUs (Intel Xeon), summing to 4.1 min.", "r²SCAN search for the lowest filling of the orbitals with electric field gradients on a coarser k-mesh as a check (6 atoms, 1,372 k-points, spin-polarised): 2.2 min on 4 vCPUs (Intel Xeon).", "r²SCAN single point (6 atoms, 605 k-points, spin-polarised): 55 s on 4 vCPUs (Intel Xeon).", "Together these used 91 vCPU-minutes."]}}